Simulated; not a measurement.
{"formula": "NaPbI3", "space_group": "R3c", "property": "orbital make-up of the electronic states", "method": {"name": "r²SCAN+rVV10, with Löwdin's projections of the states", "program": "our DFT code", "known_error": "In our tests on 61 crystals, our DFT code and VASP agreed within 0.05 eV on a centre and 1 point on a share nine times in ten, but another choice of orbitals often changes a share by 10 to 60% of itself, and typically moves a centre by 0.1 eV, or by 0.3 for an early metal's d and 0.7 for a metal's p."}, "notes": ["Our DFT code projects the states on free atoms' orbitals, made orthogonal by Löwdin's method, and our own script averages over energy, so counts and shares are approximate.", "A shell's centre is the mean energy of the middle 80% of its filled states, over all its element's atoms, and its marks are the means around their 10% and 90% points. Its count includes its share of the bonds, so a formally empty shell has one too.", "Energies are from the valence-band top, and states are counted down to −17 eV. A shell may have gaps between its marks, so its centre is a mean and needn't be a level. Weight in a distant band can pull a mark far out, and the centre too.", "The shares of the highest filled and the lowest empty state are means over any states that are degenerate with them. Those within 0.3 eV can differ, since a flatter band nearby can outweigh that state.", "The rest of the states lies in shells that aren't named, such as most elements' outer s, or in no orbital, as between the atoms. Most metals' empty p shells aren't projected on, so their neighbours' counts and shares take in part of that weight.", "These states are calculated without spin–orbit coupling, which would split I 5p and Pb 6p.", "The remaining notes are on the crystal's structure and ground state.", "Without spin–orbit coupling, the gap in r²SCAN+rVV10 of a halide of Tl or Pb is typically about 10% too narrow.", "With spin–orbit coupling a gap in r²SCAN+rVV10 is usually too narrow, so it needn't be nearer the real one than the gap without."], "values": {"filled_shells": {"Pb 6s": {"electrons_per_atom": 2.0, "centre_eV": -7.1, "lower_mark_eV": -8.9, "upper_mark_eV": -1.9}, "Pb 6p": {"electrons_per_atom": 1.6, "centre_eV": null, "lower_mark_eV": null, "upper_mark_eV": -1.6}, "I 5p": {"electrons_per_atom": 5.4, "centre_eV": -1.57, "lower_mark_eV": -2.8, "upper_mark_eV": -0.7}}, "shares_within_0.3_eV_of_the_valence_band_top_percent": {"I 5p": 78, "Pb 6s": 19, "Pb 6p": 2, "the rest": 1}, "shares_within_0.3_eV_of_the_conduction_band_bottom_percent": {"Pb 6p": 76, "I 5p": 12, "the rest": 13}, "shares_of_the_highest_filled_state_percent": {"I 5p": 78, "Pb 6s": 20, "Pb 6p": 1, "the rest": 1}, "shares_of_the_lowest_empty_state_percent": {"Pb 6p": 77, "I 5p": 9, "the rest": 14}}, "structure": {"cell": {"a": 7.953, "c": 21.935}, "sites": [["Na", "6a", 0, 0, 0], ["Pb", "6a", 0, 0, 0.1858], ["I", "18b", 0.0096, 0.3203, 0.0918]], "relaxed_in": "r²SCAN+rVV10", "starting_structure": "a calculated one, made by putting other elements into a structure from the Materials Project or the Crystallography Open Database and relaxing it with the learned potential PET-OMat"}, "ground_state": {"method": "r²SCAN+rVV10", "program": "our DFT code", "energy_above_hull_meV_per_atom": 29, "magnetic_order": "none"}, "notes_on_the_results": {"notes": ["Part of Pb 6p lies far down, among the s bands, which pull its lower mark down to −11.3 eV, and can pull its centre too, which comes out at −3.37 eV, so neither is given as a value."]}, "run_times": {"this_property": ["Our DFT code, r²SCAN+rVV10 single point with density of states (10 atoms, 4×4×4 k-mesh, 9×9×9 k-mesh for the density of states): 54 s on 16 vCPUs (Intel Xeon)."]}}